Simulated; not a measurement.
{"formula": "Nb3Au", "space_group": "Pm-3n", "property": "surface energy and work function", "of": {"face": "(1 1 0)", "termination": "half a plane of Au, with Nb at 0.92 Å beneath it as cut"}, "method": {"name": "r²SCAN on a slab", "program": "dft", "known_error": "In our r²SCAN tests on four faces of Fe and Ni, work functions were 0.25 to 1.0 eV too low, and Fe's mean surface energy matched measurement; other magnets' are untested."}, "notes": ["The slab was started in the crystal's magnetic order, and no other was tried at the face.", "The surface stress is rough: in our test on one face of a metal, it went from 0.8 to 1.9 N/m with the mesh and the thickness.", "The cut leaves half of one plane on each side, and a face that ends in a whole plane can have very different values.", "The slab is bare and stoichiometric. A learned potential (PET-OMat) chose its cut and starting positions, from which r²SCAN relaxed it. A reconstruction may have been missed, and no other thickness was tried.", "The values leave out spin–orbit coupling."], "caution": "The crystal's structure or ground state is in some doubt; see the notes after the results.", "values": {"surface_energy_J_per_m2": 2.46, "work_function_eV": 4.33, "tensile_surface_stress_averaged_over_directions_N_per_m": 2.0, "outer_atoms_move_out_from_slab_middle_A": {"Au": -0.21}}, "structure": {"cell": {"a": 5.218}, "sites": [["Nb", "6c", 0.25, 0, 0.5], ["Au", "2a", 0, 0, 0]], "relaxed_in": "r²SCAN", "starting_structure": "a measured one from the Crystallography Open Database", "slab": {"atoms": 24, "thickness_A": 11.1, "surface_cell": {"a": 5.22, "b": 7.38, "gamma": 90.0}}}, "ground_state": {"method": "r²SCAN", "program": "dft", "energy_above_hull_meV_per_atom": 6, "magnetic_order": "ferromagnetic", "kind_of_order_is_decided_in_this_method": false}, "notes_on_the_results": {"notes": ["The cut breaks 31.2 Nb–Au (2.92 Å) and 26.0 Nb–Nb (2.61 to 3.20 Å) bonds per nm², for the two new faces together.", "Another cut of this face gives 2.52 J/m², as the mean of its two sides.", "The remaining notes are on the crystal's structure and ground state.", "The magnetic order is undecided, since the lowest states are too close to rank with confidence. DFT often gives a metal weak moments that the real one lacks, so this one's may not be real."]}, "run_times": {"this_property": ["The learned potential PET-OMat, first guess at the structure, which DFT may not use (8 atoms): 12 s on 4 vCPUs (Intel Xeon).", "The learned potential PET-OMat, screening and relaxations of candidate slabs, 3 runs (at most 96 atoms): from 28 s (1 face) to 70 s (8 faces) on 16 vCPUs, summing to 2.3 min.", "r²SCAN relaxation in a fixed cell, 7 runs (spin-polarised, cell with vacuum): from 5.8 min (16 atoms, 49 k-points, 5 steps) to 12 min (32 atoms, 25 k-points, 6 steps) on 16 vCPUs (AMD EPYC), summing to 69 min.", "r²SCAN single point, 10 runs: from 14 s (16 atoms, 832 k-points) to 4.8 min (24 atoms, 88 k-points, spin-polarised, cell with vacuum) on 16 vCPUs (AMD EPYC), summing to 25 min.", "r²SCAN single point, 5 runs (8 atoms): from 3.0 min (1,488 k-points) to 16 min (1,584 k-points, spin-polarised) on 4 vCPUs, summing to 47 min.", "Together these used 29 vCPU-hours.", "These runs were for 5 cuts of its faces together."]}}